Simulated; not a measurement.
{"formula": "SrScSb", "space_group": "P4/nmm", "property": "electric field gradients and quadrupole couplings", "method": {"name": "r²SCAN+rVV10", "program": "dft", "known_error": "In our tests on 74 crystals, none a known magnet or with a U, 83 quadrupole couplings lay typically 10% from the measured ones, but small ones can be far off, and in four salts with nearly degenerate d orbitals Fe's Mössbauer splittings were mostly 1.6 to 3 times too large."}, "notes": ["The gradients are for atoms at rest. Vzz is the tensor's principal value of largest size. A coupling is the size of eQVzz/h, for the isotope's tabulated quadrupole moment Q (Stone, IAEA, INDC(NDS)-0833, 2021).", "Spin–orbit coupling is left out, which can move the gradients at and beside Sb. In our tests it moved some heavy elements' by next to nothing, and Bi's in Bi₂Se₃ by over half.", "The gradients are those of the magnetic state, whose order, uneven filling of the orbitals or slight distortion can give a site a gradient or an asymmetry that the structure's symmetry forbids. Where it makes a site's atoms differ, the largest is given. An NQR line leaves out the hyperfine field of that order, which would split it.", "The remaining notes are on the crystal's structure and ground state.", "r²SCAN+rVV10 can give a metal moments that are too large, or that the real one lacks, and can choose the wrong order."], "caution": "Some of these results are doubtful; see the notes after them.", "structure": {"origin_choice": 2, "cell": {"a": 4.599, "c": 8.46}, "sites": [["Sr", "2c", 0.25, 0.25, 0.3492], ["Sc", "2a", 0.75, 0.25, 0], ["Sb", "2c", 0.25, 0.25, 0.7603]], "relaxed_in": "r²SCAN+rVV10", "starting_structure": "a calculated one from the Alexandria database"}, "values": {"sites": {"Sr": {"Vzz_1e21_V_per_m2": -0.62, "asymmetry": 0.0, "isotope": "87Sr", "quadrupole_coupling_size_MHz": 4.61, "highest_NQR_line_MHz": 0.768}, "Sc": {"Vzz_1e21_V_per_m2": 1.29, "asymmetry": 0.0, "isotope": "45Sc", "quadrupole_coupling_size_MHz": 6.88, "highest_NQR_line_MHz": 1.47}, "Sb": {"Vzz_1e21_V_per_m2": 3.94, "asymmetry": 0.0, "Vzz_axis": "along c", "isotope": "121Sb", "quadrupole_coupling_size_MHz": 51.7, "highest_NQR_line_MHz": 15.5}}}, "ground_state": {"method": "r²SCAN+rVV10", "program": "dft", "energy_above_hull_meV_per_atom": 60, "magnetic_order": "ferromagnetic"}, "notes_on_the_results": {"notes": ["By Löwdin's projections, Sb's p orbital along the axis of Vzz holds 1.34 electrons, and the two across it 1.35 each on average. These counts move charge from anions to cations, so they compare only between sites with like neighbours, and to about 0.03 electron. In our tests an imbalance of under 0.2 electron followed the gradient poorly.", "At Sr and Sc, a coarser mesh of k-points may change the gradient by up to a quarter, or by 0.04 × 10²¹ V/m² where it is small."]}, "run_times": {"this_property": ["r²SCAN+rVV10 single point with electric field gradients, 2 runs (6 atoms, spin-polarised): 50 s (980 k-points) and 98 s (2,250 k-points) on 16 vCPUs (Intel Xeon).", "r²SCAN+rVV10 single point (6 atoms, 512 k-points, spin-polarised): 2.7 min on 4 vCPUs (Intel Xeon).", "Together these used 50 vCPU-minutes."]}}